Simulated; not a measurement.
{"formula": "SrSb3", "space_group": "C2/m", "property": "electric field gradients and quadrupole couplings", "method": {"name": "r²SCAN+rVV10", "program": "dft", "known_error": "In our tests on 74 crystals, 83 quadrupole couplings of various elements lay typically 10% from the measured ones, and within 25% four times in five, though small ones can be far off."}, "notes": ["The gradients are for atoms at rest. Vzz is the tensor's principal value of largest size. A coupling is the size of eQVzz/h, for the isotope's tabulated quadrupole moment Q (Stone, IAEA, INDC(NDS)-0833, 2021). A site's number counts its element's sites in the structure's order.", "Spin–orbit coupling is left out, which can move the gradients at and beside Sb. In our tests it moved some heavy elements' by next to nothing, and Bi's in Bi₂Se₃ by over half."], "caution": "Some of these results are doubtful; see the notes after them.", "values": {"sites": {"Sr": {"Vzz_1e21_V_per_m2": 2.71, "asymmetry": 0.6, "isotope": "87Sr", "quadrupole_coupling_size_MHz": 20.0, "highest_NQR_line_MHz": 3.24}, "Sb1": {"Vzz_1e21_V_per_m2": -21.0, "asymmetry": 0.23, "Vzz_axis": "at 56° to its shortest bond (to Sb)", "isotope": "121Sb", "quadrupole_coupling_size_MHz": 275, "highest_NQR_line_MHz": 81.7}, "Sb2": {"Vzz_1e21_V_per_m2": -41.5, "asymmetry": 0.38, "Vzz_axis": "at 85° to its shortest bond (to Sb)", "isotope": "121Sb", "quadrupole_coupling_size_MHz": 545, "highest_NQR_line_MHz": 159}}}, "structure": {"cell": {"a": 10.275, "b": 8.473, "c": 6.367, "beta": 111.77}, "sites": [["Sr", "4i", 0.163, 0, 0.3189], ["Sb", "4i", 0.4795, 0, 0.7662], ["Sb", "8j", 0.1378, 0.2196, 0.7892]], "relaxed_in": "r²SCAN+rVV10", "starting_structure": "a calculated one, made by putting other elements into a structure from the Materials Project or the Crystallography Open Database and relaxing it with the learned potential PET-OMat"}, "ground_state": {"method": "r²SCAN+rVV10", "program": "dft", "energy_above_hull_meV_per_atom": 3, "magnetic_order": "none"}, "notes_on_the_results": {"notes": ["By Löwdin's projections, Sb1's p orbital along the axis of Vzz holds 1.23 electrons, and the two across it 0.98 each on average; Sb2's p orbital along the axis of Vzz holds 1.48 electrons, and the two across it 1.00 each on average. These counts move charge from anions to cations, so they compare only between sites with like neighbours, and to about 0.03 electron. In our tests such counts followed large changes of a gradient, but not always those of about 10%.", "At Sr, a coarser mesh of k-points may change the gradient by up to a quarter, or by 0.04 × 10²¹ V/m² where it is small.", "The remaining notes are on the crystal's structure and ground state.", "Learned potentials relaxed some other structures of this formula and put them higher, and DFT didn't calculate them, so one may still be lower."]}, "run_times": {"this_property": ["r²SCAN+rVV10 single point with electric field gradients, 2 runs (8 atoms): 16 s (768 k-points) and 28 s (1,690 k-points) on 16 vCPUs (AMD EPYC).", "r²SCAN+rVV10 single point (8 atoms, 336 k-points): 15 s on 16 vCPUs (AMD EPYC).", "Together these used 16 vCPU-minutes."]}}